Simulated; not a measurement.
{"formula": "Cs2KGa9", "space_group": "I-4m2", "property": "relaxed structure and formation energy", "method": {"name": "r²SCAN", "program": "dft", "known_error": "On alloys and other crystals with few anions or none in our tests, it missed measured formation enthalpies by 0.05 eV per atom and volumes by 1.5% on average. Its competing phases and elements may have used any of our builds. Put on one zero, their energies agreed within 0.13 meV per atom in nine of ten, but about one magnetic run in fifty ended in another state."}, "notes": ["A learned potential took the relaxation's first steps, and DFT finished it. No distortion of lower symmetry was looked for, except any that an order of spins or orbitals brings, so the crystal may be unstable against one.", "The hull is built from a list of measured and predicted phases of these elements, in the same method. Most of those were relaxed by a learned potential and then loosely by DFT, which in a few left the potential's cell as it was.", "A label such as Ga1 counts that element's sites, in the structure's order.", "The formation energy is relative to bcc Cs, bcc K and α-Ga.", "Our list of phases has no other structure of this formula, so none was compared."], "caution": "Some of these results are doubtful; see the notes after them.", "values": {"formation_energy_eV_per_atom": -0.228, "energy_above_hull_meV_per_atom": 0, "cohesive_energy_eV_per_atom": 2.54, "band_gap_eV": 0.38, "gap_is_direct": false, "least_direct_gap_eV": 0.57, "density_g_per_cm3": 5.11, "volume_Å3_per_atom": 25.25, "magnetic_order": "none", "dimensions_of_bonding": 3, "is_polar": false, "nearest_neighbours_Å": {"Ga–Ga": 2.44, "K–Ga": 3.59, "Cs–Cs": 3.68}, "neighbours": {"Cs": "1 Cs at 3.68 Å, 2 K at 3.70 Å and 12 Ga at 3.70 to 3.75 Å", "K": "12 Ga (4 at 3.59 and 8 at 3.78 Å) and 4 Cs at 3.70 Å", "Ga1": "4 Ga at 2.55 Å and 4 Cs at 3.70 Å", "Ga2": "5 Ga at 2.44 to 2.80 Å, 3 Cs (1 at 3.73 and 2 at 3.75 Å) and 2 K at 3.78 Å", "Ga3": "6 Ga at 2.58 to 2.80 Å, 1 K at 3.59 Å and 2 Cs at 3.74 Å [1 more Ga at 3.72 Å]"}, "lowest_mixture_of_other_formulas": [{"formula": "CsGa3", "space_group": "I-4m2", "share_of_atoms": 0.667, "formation_energy_eV_per_atom": -0.226, "structure_is_from": "the Materials Project"}, {"formula": "KGa3", "space_group": "I-4m2", "share_of_atoms": 0.333, "formation_energy_eV_per_atom": -0.23, "structure_is_from": "the Materials Project"}], "energy_above_that_mixture_meV_per_atom": -1}, "structure": {"cell": {"a": 6.371, "c": 14.931}, "sites": [["Cs", "4e", 0, 0, 0.1234], ["K", "2c", 0, 0.5, 0.25], ["Ga", "2d", 0, 0.5, 0.75], ["Ga", "8i", 0.1919, 0, 0.3593], ["Ga", "8i", 0.2918, 0, 0.5265]], "relaxed_in": "r²SCAN", "before_relaxation": {"source": "a calculated one, made by putting other elements into a structure from the Materials Project or the Crystallography Open Database and relaxing it with the learned potential PET-OMat", "space_group": "I-4m2", "cell": {"a": 6.453, "c": 15.289}, "sites": [["Cs", "4e", 0, 0, 0.1232], ["K", "2c", 0, 0.5, 0.25], ["Ga", "2d", 0, 0.5, 0.75], ["Ga", "8i", 0.1951, 0, 0.3604], ["Ga", "8i", 0.2876, 0, 0.5295]]}}, "notes_on_the_results": {"notes": ["With a gap as narrow as this crystal's, r²SCAN can put the wrong valley lowest, as it does in Ge.", "The relaxed crystal is itself among the listed phases, one from OQMD.", "No moments survive from a start with parallel spins.", "The band gap is indirect, from a point near k = (0.37, 0.37, 0) to a point near k = (0.39, 0.39, 1). At their nearest, the two edges' k-points lie 0.25 Å⁻¹ apart. The least direct gap lies at a point near k = (0.37, 0.37, 1). Here k is in the reciprocal axes of the conventional cell.", "In r²SCAN, a gap as narrow as this crystal's is often half the real one, or less."]}, "run_times": {"relaxation_and_ground_state": ["r²SCAN single point, 2 runs (12 atoms): 25 s (147 k-points) and 33 s (32 k-points, spin-polarised) on 4 vCPUs (Intel Xeon).", "r²SCAN relaxation (12 atoms, 75 k-points, 6 steps): 34 s on 4 vCPUs (Intel Xeon).", "r²SCAN single point with band energies, 2 runs (12 atoms, 75 k-points): 19 s (bands at 63 k-points) and 40 s (bands at 67 k-points) on 16 vCPUs (Intel Xeon).", "r²SCAN single point with band energies, 2 runs (12 atoms, 75 k-points): 39 s (bands at 24 k-points) and 50 s (bands at 43 k-points) on 4 vCPUs (Intel Xeon).", "Together these used 28 vCPU-minutes."]}}